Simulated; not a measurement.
{"film": "CuAl2", "face": "θ-CuAl₂(001)", "precursor": "[Cu(iPr-amd)]2", "co_reactants": ["AlI3", "H2"], "abbreviations": {"HiPr-amd": "N,N'-diisopropylacetamidine, C8H18N2", "iPr-amd": "N,N'-diisopropylacetamidinate, C8H17N2"}, "about": "A calculated cycle of thermal atomic layer deposition (ALD), in growth on one face of the film itself, so it says nothing of nucleation on another material. Its values are calculated, and use a measurement only where they say so. The precursor and the process may never have been tried, and volatility wasn't calculated. * marks an adsorbed species, (g) a gas and (s) a solid. Formulas show which atoms are joined, and no multiple bonds.", "caveat": "In rev-vdW-DF2's tests of this slab with Cl, CO and an adatom, a finer k-mesh than the energies' moved an energy of adsorption by up to 0.07 eV (5.8%), a wider cell (where the site was the same) by 0.02 eV (1.8%), and more held layers by 0.10 eV (8.0%), where the percentages are of those energies' mean size. The film is taken to be this form of the crystal, though it may grow in another, or be amorphous.", "series": ["Thermal ALD on θ-CuAl₂(001) with AlI3 and then H2, in which the metal's precursor changes", "Thermal ALD on θ-CuAl₂(001) from [Cu(iPr-amd)]2, in which the co-reactant changes", "Thermal ALD from [Cu(iPr-amd)]2 and AlI3 and then H2, in which the film or its face changes"], "conditions": "[Cu(iPr-amd)]2 at 10 Pa for 2 s, then AlI3 at 100 Pa for 10 s, then H2 at 100 Pa for 10 s, each followed by 5 s in vacuum. Single Cu(iPr-amd) units are in equilibrium with larger molecules, which are taken to land as such units with no barrier. Single AlI3 units are in equilibrium with larger molecules, which are taken to land as such units with no barrier.", "method": {"slab": "The slab was cut from the crystal at rev-vdW-DF2's lattice (a = 6.044, c = 4.870 Å), and is 7.1 Å thick, with its lowest 55% of atoms held and Al outermost. In rev-vdW-DF2 it had the lowest surface energy of 29 endings of 9 low-index faces that aren't polar, each in its smallest cell, at chemical potentials midway between those of the film's equilibria with its two neighbouring solids.", "dft": "Plane-wave PAW DFT in our DFT code. Each adsorbed fragment and each step was calculated alone on a slab about 11 to 14 Å wide. Learned potentials proposed poses and paths, and rev-vdW-DF2 gave the structures and the adsorbates' harmonic vibrations. r²SCAN+rVV10, optB88-vdW and RPBE are single points on those. optB88-vdW is close kin to rev-vdW-DF2, so their agreement shows little. RPBE has no dispersion, and can leave a molecule unbound on those structures, which acts as a false barrier to its landing, so its kinetics means little for bulky precursors.", "network": "The steps were listed by rule: the loss of each ligand, the scissions of small fragments, chosen transfers of H and of ligands, and the ways to volatile products. A step outside that list may be faster. A metal complex or silane that any of our cycles doses is taken only in the pose in which it lands, even where a step makes it on the face. Some have a form that is lower by 0.2 to about 2 eV, so such a step can be far too slow. A larger ligand breaks down only by the one or two routes that a rough search with the learned potential PET-MAD found easiest, and takes H in one order. That choice matters: for one Ru precursor, adding other cycles' carbon fragments cut the growth 7 to 600 times, and the precursor's own deposition thousands of times. The co-reactant by itself runs on all this cycle's steps, which depend on the precursor's ligands, so its own deposit, and whether growth counts as self-limited, can differ greatly between cycles on one face.", "rates": "Harmonic transition-state theory, on the adsorbates' own modes less a saddle's lowest, with those under 50 cm⁻¹ raised to that, and ideal gases with their full entropy. There's no tunnelling, and equivalent paths count once. Diffusion and a molecule's landing in its adsorbed state are assumed to have no barrier. An atom joins or leaves a solid, with no barrier, as a bare adatom. On a flat face a lone one usually lies well above the solid, so the last ligand may leave more easily at a real step or island. A metal atom can also do so with one of the face's O, as at a kink, and in a further run with one halogen. Either can give etching, which may or may not be real. Where DFT's layers of a compound film's own elements, or of Al or Zn, gather into islands, atoms also pass straight between those and the solids, which can speed etching as well as growth, though a step's values are a lone adatom's. Other atoms first have to leave theirs.", "simulation": "Our own mean-field rate equations, with 15 sites a nm² and nothing fitted to measurements, ran from the clean face for up to 100 cycles. Residues can go on building up for thousands, so even a growth that isn't marked as still changing may later fall, or stop. By-products never return, one with a metal, Si or B but no C or H leaves no faster than its vapour pressure in that functional allows (where it isn't also a reactant, and the calculated solids and 100 Pa of O2 can make it up; RPBE's is often many powers of ten above the others', and can give false etching), and the face keeps its structure. In a cycle, residues stay on top and block the face, and a solid that their chemical potentials favour is only noted. The precursor was also run by itself, on the steps that all its cycles on this face share, and once more with its metal's carbides, nitrides, oxides and phosphides free to grow and one atomic layer of the film within reach. Any carbon of its own can also become graphite, with no barrier, in a third such run, and in no other. In those three its own O, and its N except on a nitride, are crowded as its other fragments are. No other solid has a surface of its own, so the model can miss the growth of an oxide that ends a real window. The cycles ended sooner only where they repeated exactly, or were very slow to integrate. Any others are marked as still changing if their deposit varied by over 5% plus 0.005 atoms a nm² in the last 30, unless they swing. A swing's mean can depend on the time steps. The metal and each calculated compound of the film's two elements can grow, with no barrier to nucleation or to mixing, though a bare metal atom reaches a compound only through its pure solid, and one atomic layer of the earlier film can react in each cycle, or in the whole of a reactant's run by itself. Many windows rest on that depth. Bare foreign adatoms that are under 1e-20 a site name no solid, unless the face also holds islands of them, or bare carbon chains.", "crowding": "A fragment's binding weakens as in DFT's layers of it, or of one with the same two or more atoms other than H, and steeply beyond the densest, which a small cell can make too sharp for a large ligand. Any other, and NH3, is raised by the layer's spreading pressure times its van der Waals footprint, and if it's volatile by at most its binding. Any attraction in DFT's layers is left out, unless single atoms gather into islands. A gas with a calculated vapour pressure counts as volatile above 1e-4 Pa, a sharp switch that can itself start or stop the growth. Only this cycle's own layers lend their curves, so another cycle on this face may crowd the same fragment differently. A molecule that may lie on top of the layer takes almost no room, so one that evaporates slowly can pile up past a layer. A metal complex's saddle is raised as its reactants are, and any other by the mean of its two sides. There are no hydrogen bonds between unlike species, so NH3 and H2O are hindered too much. In 5678 of our rev-vdW-DF2 calculations of a fragment or a saddle in a layer of another, made after this rule was chosen, the mean rise was 0.52 eV, and 0.80 eV by this rule, whose mean error was 0.50 eV (77% of the rises' mean size). 40% of those layers were of O, CO, Cl or F, and 75% on pure metals. A full layer can jam, since a step's products need their whole size in it, which can give a false lack of growth. Growth can be very sensitive to those sizes: making one residue 7% smaller cut one cycle's a hundredfold, and giving fragments that differ only in H their own sizes, in place of one, moved some onsets by over 200 K, in several functionals alike. The model also assumes that H crowds only H, that bare metal atoms crowd only each other, that a co-reactant's own O, N, halogen, Si, B, Al or Zn species crowd only each other (but for O beside a halide or oxide precursor), and that all the rest crowd each other. In DFT's layers those groups do crowd each other. The assumption stands in for a real layer's defects and for reactions on top of it, so the groups' amounts can add up to more than a real face holds. One further run has a single group. Where a layer was calculated in two cells, and its lone fragment binds more strongly in the wider one than in the narrower, that gain is left out, as is any smaller repulsion."}, "checks_against_measurements": ["This model missed our pass mark against published processes (70% of each outcome right, and temperatures within 50 K, better than guessing their median and 75% in order). So did an earlier version, whose cases guided its changes. It ran at its own doses, on flat faces, and is fitted to no case, but wasn't built blind to any. Growth counted, self-limited or not, at any temperature that the paper tried, unless one foreign solid stayed favoured. The figures are rev-vdW-DF2's. Its new cases are too few for a pass. Of 6 processes that grew the metal, it grew it in 3, but all of those are just old cases with one more dose. In 6 that grew an oxide or a nitride, it grew no metal, but nothing else either. For 7 precursors, its temperatures of decomposition were a mean 219 K from the published ones (42% of the absolute temperature; +162 K with its sign), or 120 K (23%; +40 K) if their carbon can become graphite, against 85 K for guessing their median. Many of the published ones are only upper bounds, and one is disputed. On the old cases, which are no test of the changes, it grew the metal in 19 of the 24 that did (RPBE in 4, and rev-vdW-DF2 in 2 if every adsorbate crowds every other), and wrongly in 3 of the 11 that didn't. It was off by 78 K (16%; +58 K) in 18 lowest reported temperatures of growth, against 47 K for guessing, and by 267 K (50%; +255 K) in 8 of decomposition, or 126 K (24%; +37 K) with graphite, against 86 K. Temperatures outside 50 to 650 °C count as those ends, and without graphite 9 of the 15 precursors didn't decompose below 650 °C. Most of the processes that grew the metal burn the ligands of Ru, Rh or Ir, and none confirms the model's growth from a chloride, or of a silicide or an aluminide.", "Against the tabulated enthalpies of 26 whole reactions of 12 precursors (halides, carbonyls and RuO₄), for each molecule of precursor, the mean absolute error was 1.57 eV (47% of the mean size) in rev-vdW-DF2, 1.59 (47%) in r²SCAN+rVV10, 1.94 (57%) in optB88-vdW and 1.76 (52%) in RPBE. Every one was too far uphill in every method, so the methods' spread doesn't show this error. VASP repeated three of them in all but RPBE, and was a further 0.05 to 0.36 eV uphill (2% to 13% of the error). In rev-vdW-DF2, 93 differences between them of over 0.3 eV (5.1 on average) were 15% off, and 95% had the right sign. So rev-vdW-DF2 missed our pass mark (0.5 eV and 15%). For 3 that burn two precursors' ligands, the mean absolute error was 5.53 eV (8.9% of the mean size) in rev-vdW-DF2, 4.46 (7.1%) in r²SCAN+rVV10, 5.67 (9.1%) in optB88-vdW and 4.88 (7.8%) in RPBE. So rev-vdW-DF2 missed our pass mark (the same).", "Against 15 barriers of small molecules on Ru, Rh, Ir and NiAl, derived from measurements (three are those of functionals that match molecular beams, one of them RPBE), the mean absolute error was 0.41 eV (46% of the mean size) in rev-vdW-DF2, 0.50 (55%) in r²SCAN+rVV10, 0.35 (39%) in optB88-vdW and 0.16 (18%) in RPBE. On average rev-vdW-DF2 put the 7 from the gas 0.56 eV (77%) too low, the 5 splittings on the surface 0.29 eV (31%) too low and the 3 recombinations 0.28 eV (22%) too high. In rev-vdW-DF2, 29 differences between them of over 0.2 eV (0.87 on average) were 58% off, and 86% had the right sign. So rev-vdW-DF2 missed our pass mark (0.2 eV and 25%, with differences under 50% off and 85% right in sign). RPBE met it. Trends between faces are barely tested. No measured case had a halogen, a precursor or a large ligand, or was on Mo or a silicide.", "Against 9 binding energies of H, O and small molecules on Ru, Rh and Ir, derived from measurements, the mean absolute error was 0.33 eV (29% of the mean size) in rev-vdW-DF2, 0.49 (43%) in r²SCAN+rVV10, 0.33 (29%) in optB88-vdW and 0.29 (25%) in RPBE. In rev-vdW-DF2, all of them were too strong. RPBE's error is mostly that of NH₃ and two alkanes, which it binds too weakly or not at all. In rev-vdW-DF2, 7 differences between them of over 0.2 eV (0.61 on average) were 25% off, and 100% had the right sign. So rev-vdW-DF2 missed our pass mark (0.2 eV and 25%, with differences under 50% off and 85% right in sign). Trends between faces are barely tested. No measured case had a halogen, a precursor or a large ligand, or was on Mo or a compound."], "this_network": {"fragments": 85, "steps": {"with a saddle": 118, "with no saddle on their lowest proposed path": 2, "dropped, since a fragment of theirs falls apart by itself": 1, "left out for want of a value": 1}, "layers": 15, "left_out": ["AlI* + H* → Al* + HI*"]}, "how_steps_are_given": "Each functional's list is the reaction energy and the barrier (electronic, in eV), and log10 of the rate constant per second at 200, 300 and 400 °C. All are for the bare face, and count from reactants that lie apart, so crowding changes them. A rate is the constant times each reactant's coverage, and a landing's is for one site at its dose's pressure. The bonds and the prefactor are rev-vdW-DF2's, and the prefactor goes with the electronic barrier at 300 °C. The lists of fastest steps rank only scissions, chosen transfers and desorption, and not additions or most other reverse steps, which may be faster.", "cycle": {"simulation": "rev-vdW-DF2's at 400 °C", "outcome": "no growth of CuAl2", "route": "A closed route for one unit of film, which doesn't run at any useful rate. It's pieced together from the commonest steps in any of that simulation's cycles, with a preference for taking up a co-reactant and for ordinary by-products.", "net": {"reaction": "1/2 [Cu(iPr-amd)]2(g) + 3/2 [AlI3]2(g) + 11/2 H2(g) → CuAl2(s) + AlH2(iPr-amd)(g) + 9 HI(g)", "electronic energy, and free energy at 200, 300 and 400 °C with each gas at 1 bar, in eV": {"rev-vdW-DF2": [8.0, 5.59, 5.15, 4.73], "r²SCAN+rVV10": [8.49, 6.08, 5.65, 5.22], "optB88-vdW": [8.62, 6.21, 5.78, 5.35], "RPBE": [7.36, 4.95, 4.51, 4.09]}, "agreement": "The functionals agree on the sign at 300 °C, where they differ by up to 1.27 eV, or 24% of its mean size.", "by_other_methods": {"about": "Enthalpy at 298 K, partly from measurement. The gases and the solid's free atoms are in each method, in Gaussians, with rev-vdW-DF2's vibrations. The atoms condense by their elements' measured enthalpies of sublimation (CRC Handbook, 2000), and a compound forms from its elements in rev-vdW-DF2. It has no spin–orbit coupling, whose lowering of a heavy atom would put deposition further downhill. No rate or simulation uses it. Against the tabulated enthalpies of 12 reductions of gaseous halides and oxides by H₂, the mean absolute error was 0.46 eV (20% of the mean size) in ωB97M-V, 0.55 (23%) in ωB97M(2) and 0.35 (15%) in CCSD(T). So ωB97M-V missed our pass mark (0.5 eV and 15%). On the 26 reactions by which the slabs' methods were checked, the mean absolute error was 0.72 eV (21% of the mean size) in ωB97M-V, 0.85 (25%) in ωB97M(2) and 0.32 (9.4%) in CCSD(T). On the 3 that burn ligands, the mean absolute error was 1.68 eV (2.7% of the mean size) in ωB97M-V, 1.68 (2.7%) in ωB97M(2) and 0.32 (2.1%) in CCSD(T) (on the 1 that gave a value). No scored case had Rh or Ir.", "enthalpy_at_25_°C_eV": {"ωB97M-V": 8.25, "ωB97M(2)": 8.85}}}, "doses": [{"dose": "[Cu(iPr-amd)]2", "sum": "1/2 CuAl2(s) + 1/2 [Cu(iPr-amd)]2(g) + 2 CH* → 3/2 Cu(s) + AlH2(iPr-amd)(g) + 2 C*", "steps": [{"step": "[Cu(iPr-amd)]2(g) → 2 Cu(iPr-amd)*", "times": "1/2", "rev-vdW-DF2": [-4.23, 0.0, 3.6, 3.6, 3.5], "r²SCAN+rVV10": [-4.42, 0.0, 3.6, 3.6, 3.5], "optB88-vdW": [-4.39, 0.0, 3.6, 3.6, 3.5], "RPBE": [-2.21, 0.0, 3.6, 3.6, 3.5]}, {"step": "Cu(iPr-amd)* → Cu* + iPr-amd*", "rev-vdW-DF2": [-0.09, 0.62, 5.9, 7.0, 7.8], "r²SCAN+rVV10": [-0.16, 0.74, 4.6, 6.0, 6.9], "optB88-vdW": [-0.16, 0.57, 6.4, 7.4, 8.2], "RPBE": [0.02, 0.77, 4.2, 5.7, 6.7], "bonds_at_the_saddle": "Cu–N 2.91 Å", "log10_prefactor": 12.5}, {"step": "CH* → C* + H*", "times": "2", "rev-vdW-DF2": [1.11, 2.21, -8.6, -4.7, -2.0], "r²SCAN+rVV10": [1.32, 2.46, -11.2, -6.9, -3.9], "optB88-vdW": [1.06, 2.19, -8.4, -4.6, -1.9], "RPBE": [1.08, 2.26, -9.1, -5.2, -2.4], "bonds_at_the_saddle": "C–H 1.74 Å", "log10_prefactor": 14.7}, {"step": "Cu* → Cu(s)", "reaction_energy_eV": {"rev-vdW-DF2": -0.4, "r²SCAN+rVV10": -0.4, "optB88-vdW": -0.36, "RPBE": -0.32}}, {"step": "1/2 CuAl2(s) → 1/2 Cu(s) + Al*", "reaction_energy_eV": {"rev-vdW-DF2": 0.31, "r²SCAN+rVV10": 0.4, "optB88-vdW": 0.26, "RPBE": 0.27}}, {"step": "Al* + iPr-amd* → Al(iPr-amd)*", "note": "Its lowest proposed path had no saddle. Any further barrier is the height of a pose on that path over the lowest one.", "rev-vdW-DF2": [0.33, 4.9, 6.2, 7.1], "r²SCAN+rVV10": [0.2, 0.77, 4.3, 5.7, 6.7], "optB88-vdW": [0.37, 0.75, 4.5, 5.9, 6.8], "RPBE": [0.84, 0.92, 2.8, 4.4, 5.6], "log10_prefactor": 12.5}, {"step": "Al(iPr-amd)* + H* → AlH(iPr-amd)*", "rev-vdW-DF2": [-0.35, 0.22, 12.0, 12.5, 12.9], "r²SCAN+rVV10": [-0.22, 0.38, 10.3, 11.1, 11.7], "optB88-vdW": [-0.45, 0.16, 12.6, 13.0, 13.1], "RPBE": [-0.35, 0.0, 13.0, 13.1, 13.1], "bonds_at_the_saddle": "Al–H 2.81 Å", "log10_prefactor": 14.5}, {"step": "AlH(iPr-amd)* + H* → AlH2(iPr-amd)*", "rev-vdW-DF2": [-0.27, 0.31, 10.8, 11.5, 12.0], "r²SCAN+rVV10": [-0.7, 0.14, 12.6, 13.0, 13.1], "optB88-vdW": [-0.11, 0.41, 9.7, 10.6, 11.2], "RPBE": [-0.12, 0.0, 13.0, 13.1, 13.1], "bonds_at_the_saddle": "Al–H 2.88 Å", "log10_prefactor": 14.2}, {"step": "AlH2(iPr-amd)* → AlH2(iPr-amd)(g)", "rev-vdW-DF2": [1.86, 1.86, 1.8, 5.2, 7.6], "r²SCAN+rVV10": [2.21, 2.21, -2.0, 2.1, 4.9], "optB88-vdW": [1.9, 1.9, 1.4, 4.9, 7.3], "RPBE": [-0.1, 0.0, 13.0, 13.1, 13.1], "log10_prefactor": 21.6}]}, {"dose": "AlI3", "sum": "3/2 Cu(s) + 3/2 [AlI3]2(g) → 3/2 CuAl2(s) + 9 I*", "steps": [{"step": "[AlI3]2(g) → 2 AlI3*", "times": "3/2", "rev-vdW-DF2": [-3.35, 0.0, 3.1, 1.4, 0.2], "r²SCAN+rVV10": [-3.14, 0.0, 4.0, 2.5, 1.1], "optB88-vdW": [-3.52, 0.0, 3.4, 1.7, 0.4], "RPBE": [-1.96, 0.0, -0.9, -1.9, -2.6]}, {"step": "AlI3* → AlI2* + I*", "times": "3", "note": "Its lowest proposed path had no saddle. Any further barrier is the height of a pose on that path over the lowest one.", "rev-vdW-DF2": [-0.12, 0.1, 12.6, 12.8, 13.0], "r²SCAN+rVV10": [-0.27, 0.19, 11.6, 12.1, 12.4], "optB88-vdW": [-0.1, 0.13, 12.2, 12.5, 12.8], "RPBE": [-0.01, 0.25, 10.9, 11.5, 11.9], "log10_prefactor": 13.7}, {"step": "AlI2* → AlI* + I*", "times": "3", "rev-vdW-DF2": [0.15, 0.27, 9.8, 10.3, 10.6], "r²SCAN+rVV10": [0.1, 0.38, 8.6, 9.3, 9.8], "optB88-vdW": [0.28, 0.34, 9.1, 9.7, 10.2], "RPBE": [0.18, 0.3, 9.5, 10.1, 10.4], "bonds_at_the_saddle": "Al–I 3.37 Å", "log10_prefactor": 12.7}, {"step": "AlI* → Al* + I*", "times": "3", "rev-vdW-DF2": [-0.23, 0.07, 11.4, 11.5, 11.6], "r²SCAN+rVV10": [-0.36, 0.15, 10.5, 10.8, 11.0], "optB88-vdW": [-0.2, 0.05, 11.6, 11.7, 11.8], "RPBE": [-0.2, 0.09, 11.2, 11.4, 11.5], "bonds_at_the_saddle": "Al–I 3.58 Å", "log10_prefactor": 12.1}, {"step": "9/4 Cu(s) + Al* → 1/4 Cu9Al4(s)", "times": "2/3", "reaction_energy_eV": {"rev-vdW-DF2": -0.75, "r²SCAN+rVV10": -0.91, "optB88-vdW": -0.67, "RPBE": -0.72}}, {"step": "1/14 Cu9Al4(s) + Al* → 9/14 CuAl2(s)", "times": "7/3", "reaction_energy_eV": {"rev-vdW-DF2": -0.19, "r²SCAN+rVV10": -0.25, "optB88-vdW": -0.14, "RPBE": -0.15}}]}, {"dose": "H2", "sum": "11/2 H2(g) + 2 C* + 9 I* → 9 HI(g) + 2 CH*", "steps": [{"step": "H2(g) → H2*", "times": "11/2", "rev-vdW-DF2": [-0.05, 0.0, 5.8, 5.7, 5.7], "r²SCAN+rVV10": [-0.05, 0.0, 5.8, 5.7, 5.7], "optB88-vdW": [-0.06, 0.0, 5.8, 5.7, 5.7], "RPBE": [0.01, 0.01, 5.8, 5.7, 5.7]}, {"step": "H2* → 2 H*", "times": "11/2", "rev-vdW-DF2": [-0.13, 0.63, 3.9, 4.9, 5.5], "r²SCAN+rVV10": [-0.1, 0.56, 4.7, 5.5, 6.0], "optB88-vdW": [-0.22, 0.68, 3.5, 4.5, 5.2], "RPBE": [-0.07, 0.73, 2.8, 4.0, 4.7], "bonds_at_the_saddle": "H–H 1.10 Å", "log10_prefactor": 10.4}, {"step": "C* + H* → CH*", "times": "2", "rev-vdW-DF2": [-1.11, 1.1, 1.9, 3.8, 5.2], "r²SCAN+rVV10": [-1.32, 1.13, 1.5, 3.5, 4.9], "optB88-vdW": [-1.06, 1.13, 1.5, 3.5, 4.9], "RPBE": [-1.08, 1.18, 0.9, 3.1, 4.6], "bonds_at_the_saddle": "C–H 1.74 Å", "log10_prefactor": 13.5}, {"step": "H* + I* → HI*", "times": "9", "rev-vdW-DF2": [1.47, 1.53, -2.6, 0.1, 2.0], "r²SCAN+rVV10": [1.65, 1.68, -4.3, -1.3, 0.9], "optB88-vdW": [1.53, 1.6, -3.4, -0.5, 1.5], "RPBE": [1.38, 1.52, -2.6, 0.1, 2.1], "bonds_at_the_saddle": "I–H 1.79 Å", "log10_prefactor": 13.5}, {"step": "HI* → HI(g)", "times": "9", "rev-vdW-DF2": [0.33, 0.33, 11.4, 11.9, 12.2], "r²SCAN+rVV10": [0.31, 0.31, 11.7, 12.1, 12.4], "optB88-vdW": [0.36, 0.36, 11.1, 11.6, 12.0], "RPBE": [0.0, 0.0, 13.0, 13.1, 13.1], "log10_prefactor": 14.8}]}]}, "competing_reactions": {"fastest_steps_of_each_reactant_and_ligand": {"Cu(iPr-amd)*": [{"step": "Cu(iPr-amd)* → Cu* + iPr-amd*", "values": "as above"}, {"step": "Cu(iPr-amd)* + H* → Cu* + HiPr-amd*", "note": "Its top is the highest of several saddles.", "rev-vdW-DF2": [0.07, 1.39, -1.6, 1.0, 2.8], "r²SCAN+rVV10": [-0.15, 1.38, -1.5, 1.0, 2.8], "optB88-vdW": [0.08, 1.51, -2.9, -0.1, 1.8], "RPBE": [0.6, 1.48, -2.5, 0.2, 2.1], "bonds_at_the_saddle": "Cu–N 2.03 Å, N–H 1.39 Å", "log10_prefactor": 13.2}, {"step": "Cu(iPr-amd)* → Cu(CH3CH(CH2)NC(CH3)NCH(CH3)CH3)* + H*", "rev-vdW-DF2": [0.21, 1.45, -1.5, 0.9, 2.6], "r²SCAN+rVV10": [0.29, 1.47, -1.6, 0.8, 2.5], "optB88-vdW": [0.12, 1.51, -2.1, 0.4, 2.2], "RPBE": [0.29, 1.59, -3.0, -0.3, 1.5], "bonds_at_the_saddle": "C–H 1.51 Å", "log10_prefactor": 13.7}, {"step": "Cu(iPr-amd)* → Cu(iPr-amd)(g)", "rev-vdW-DF2": [4.31, 4.31, -25.3, -17.5, -12.0], "r²SCAN+rVV10": [4.68, 4.68, -29.1, -20.6, -14.7], "optB88-vdW": [4.43, 4.43, -26.5, -18.5, -12.9], "RPBE": [2.87, 2.87, -9.9, -4.8, -1.2], "log10_prefactor": 20.5}], "AlI3*": [{"step": "AlI3* → AlI2* + I*", "values": "as above"}, {"step": "AlI3* → AlI3(g)", "rev-vdW-DF2": [2.18, 2.18, -5.3, -1.5, 1.2], "r²SCAN+rVV10": [2.13, 2.13, -4.9, -1.1, 1.5], "optB88-vdW": [2.28, 2.28, -6.4, -2.3, 0.4], "RPBE": [1.3, 1.3, 4.1, 6.3, 7.8], "log10_prefactor": 17.7}], "H2*": [{"step": "H2* → H2(g)", "rev-vdW-DF2": [0.05, 0.05, 11.3, 11.2, 11.2], "r²SCAN+rVV10": [0.05, 0.05, 11.3, 11.3, 11.2], "optB88-vdW": [0.06, 0.06, 11.2, 11.1, 11.1], "RPBE": [-0.01, 0.0, 12.0, 11.8, 11.6], "log10_prefactor": 11.7}, {"step": "H2* → 2 H*", "values": "as above"}], "iPr-amd*": [{"step": "iPr-amd* → CH3CH(CH3)NCCH3* + CH3CH(CH3)N*", "rev-vdW-DF2": [-1.0, 0.38, 9.0, 9.6, 10.0], "r²SCAN+rVV10": [-1.16, 0.38, 9.0, 9.6, 9.9], "optB88-vdW": [-1.08, 0.3, 9.9, 10.3, 10.6], "RPBE": [-0.88, 0.7, 5.6, 6.7, 7.5], "bonds_at_the_saddle": "C–N 1.96 Å", "log10_prefactor": 12.9}, {"step": "iPr-amd* → CH3CH(CH2)NC(CH3)NCH(CH3)CH3* + H*", "rev-vdW-DF2": [0.22, 1.39, -0.7, 1.6, 3.2], "r²SCAN+rVV10": [0.3, 1.4, -0.8, 1.5, 3.1], "optB88-vdW": [0.13, 1.44, -1.3, 1.1, 2.8], "RPBE": [0.27, 1.53, -2.2, 0.3, 2.1], "bonds_at_the_saddle": "C–H 1.56 Å", "log10_prefactor": 13.8}]}, "the_precursor_alone": {"about": "One dose and purge of the precursor on the clean face at 400 °C, in rev-vdW-DF2's simulation.", "gases_given_off_less_taken_up_per_nm2": {"H2(g)": 13, "CH3CCH(g)": 7.6, "C2H2(g)": 2.9, "[Cu(iPr-amd)]2(g)": -2.6, "CH3CH(CH3)NCHCH3(g)": 2.3, "C2H4(g)": 0.0063}, "left_on_each_nm2": {"N*": 8.1, "CH*": 1.0, "Al*": 0.94, "C*": 0.33, "Cu*": 0.14, "CH2C(CH2)N*": 0.088}, "one_of_its_routes": "2 CuAl2(s) + [Cu(iPr-amd)]2(g) → 4 CuAl(s) + 2 CH3CH(CH3)NCHCH3(g) + 2 CH3CCH(g) + 2 H2(g) + 2 N*", "steps": [{"step": "[Cu(iPr-amd)]2(g) → 2 Cu(iPr-amd)*", "values": "as above"}, {"step": "Cu(iPr-amd)* → Cu* + iPr-amd*", "times": "2", "values": "as above"}, {"step": "iPr-amd* → CH3CH(CH3)NCCH3* + CH3CH(CH3)N*", "times": "2", "values": "as above"}, {"step": "CH3CH(CH3)N* → CH3C(CH3)N* + H*", "times": "2", "rev-vdW-DF2": [0.84, 1.02, 3.5, 5.2, 6.4], "r²SCAN+rVV10": [0.99, 1.01, 3.6, 5.3, 6.4], "optB88-vdW": [0.78, 1.02, 3.5, 5.1, 6.3], "RPBE": [0.93, 1.08, 2.9, 4.6, 5.9], "bonds_at_the_saddle": "C–H 1.85 Å", "log10_prefactor": 14.1}, {"step": "CH3C(CH3)N* → CH3C(CH2)N* + H*", "times": "2", "rev-vdW-DF2": [0.19, 0.97, 4.6, 6.2, 7.3], "r²SCAN+rVV10": [0.13, 1.07, 3.5, 5.3, 6.5], "optB88-vdW": [0.16, 0.98, 4.5, 6.1, 7.2], "RPBE": [0.19, 0.93, 5.1, 6.5, 7.6], "bonds_at_the_saddle": "C–H 1.51 Å", "log10_prefactor": 14.7}, {"step": "CH3C(CH2)N* → CH2C(CH2)N* + H*", "times": "2", "rev-vdW-DF2": [-0.14, 1.12, 2.2, 4.0, 5.3], "r²SCAN+rVV10": [-0.02, 1.37, -0.4, 1.8, 3.4], "optB88-vdW": [-0.3, 1.01, 3.4, 4.9, 6.1], "RPBE": [-0.09, 1.13, 2.1, 3.9, 5.2], "bonds_at_the_saddle": "C–H 1.76 Å", "log10_prefactor": 13.8}, {"step": "CH2C(CH2)N* → CH2C(CH)N* + H*", "times": "2", "rev-vdW-DF2": [1.1, 1.97, -6.0, -2.6, -0.3], "r²SCAN+rVV10": [1.25, 2.06, -6.9, -3.4, -0.9], "optB88-vdW": [1.02, 1.98, -6.1, -2.7, -0.4], "RPBE": [1.09, 2.09, -7.2, -3.6, -1.1], "bonds_at_the_saddle": "C–H 1.77 Å", "log10_prefactor": 14.7}, {"step": "CH3CH(CH3)NCCH3* + H* → CH3CH(CH3)NCHCH3*", "times": "2", "rev-vdW-DF2": [-0.77, 0.34, 9.2, 9.9, 10.4], "r²SCAN+rVV10": [-0.97, 0.19, 10.8, 11.2, 11.5], "optB88-vdW": [-0.7, 0.39, 8.7, 9.5, 10.0], "RPBE": [-0.62, 0.35, 9.1, 9.8, 10.3], "bonds_at_the_saddle": "C–H 1.74 Å", "log10_prefactor": 12.9}, {"step": "CH3CH(CH3)NCHCH3* → CH3CH(CH3)NCHCH3(g)", "times": "2", "rev-vdW-DF2": [2.15, 2.15, -3.4, 0.5, 3.2], "r²SCAN+rVV10": [2.39, 2.39, -5.9, -1.6, 1.4], "optB88-vdW": [2.25, 2.25, -4.5, -0.4, 2.4], "RPBE": [0.86, 0.86, 10.4, 11.9, 12.9], "log10_prefactor": 19.4}, {"step": "CH2C(CH)N* → CH2CCH* + N*", "times": "2", "rev-vdW-DF2": [-0.63, 1.37, -0.3, 2.2, 3.9], "r²SCAN+rVV10": [-0.68, 1.49, -1.6, 1.1, 3.0], "optB88-vdW": [-0.69, 1.35, -0.1, 2.3, 4.0], "RPBE": [-0.62, 1.37, -0.3, 2.2, 3.9], "bonds_at_the_saddle": "C–N 2.07 Å", "log10_prefactor": 14.2}, {"step": "CH2CCH* + H* → CH3CCH*", "times": "2", "rev-vdW-DF2": [-0.21, 0.93, 3.4, 5.1, 6.3], "r²SCAN+rVV10": [-0.37, 0.97, 2.9, 4.7, 5.9], "optB88-vdW": [-0.11, 1.0, 2.6, 4.5, 5.8], "RPBE": [-0.32, 0.93, 3.4, 5.1, 6.3], "bonds_at_the_saddle": "C–H 1.70 Å", "log10_prefactor": 13.2}, {"step": "CH3CCH* → CH3CCH(g)", "times": "2", "rev-vdW-DF2": [2.21, 2.21, -5.9, -1.9, 0.8], "r²SCAN+rVV10": [2.45, 2.45, -8.5, -4.1, -1.0], "optB88-vdW": [2.25, 2.25, -6.3, -2.3, 0.6], "RPBE": [1.58, 1.58, 0.8, 3.6, 5.5], "log10_prefactor": 17.5}, {"step": "2 H* → H2*", "times": "2", "rev-vdW-DF2": [0.13, 0.76, 5.3, 6.6, 7.6], "r²SCAN+rVV10": [0.1, 0.66, 6.5, 7.6, 8.4], "optB88-vdW": [0.22, 0.9, 3.9, 5.5, 6.6], "RPBE": [0.07, 0.81, 4.8, 6.2, 7.2], "bonds_at_the_saddle": "H–H 1.10 Å", "log10_prefactor": 13.3}, {"step": "H2* → H2(g)", "times": "2", "values": "as above"}, {"step": "Cu* → Cu(s)", "times": "2", "values": "as above"}, {"step": "CuAl2(s) → CuAl(s) + Al*", "times": "2", "reaction_energy_eV": {"rev-vdW-DF2": 0.12, "r²SCAN+rVV10": 0.16, "optB88-vdW": 0.06, "RPBE": 0.08}}, {"step": "Cu(s) + Al* → CuAl(s)", "times": "2", "reaction_energy_eV": {"rev-vdW-DF2": -0.51, "r²SCAN+rVV10": -0.64, "optB88-vdW": -0.46, "RPBE": -0.46}}]}, "by_thermodynamics": {"about": "Each reactant's most favourable overall reaction by itself or with the film, whatever its rate, among the calculated solids and this network's gases, by rev-vdW-DF2's free energy at 300 °C.", "[Cu(iPr-amd)]2": {"reaction": "82/3 CuAl2(s) + [Cu(iPr-amd)]2(g) → 16/3 Al4C3(s) + 88/3 CuAl(s) + 4 AlN(s) + 17 H2(g)", "electronic energy, and free energy at 200, 300 and 400 °C with each gas at 1 bar, in eV": {"rev-vdW-DF2": [-14.04, -25.14, -26.61, -28.1], "r²SCAN+rVV10": [-17.19, -28.29, -29.75, -31.24], "optB88-vdW": [-18.0, -29.1, -30.56, -32.05], "RPBE": [-6.79, -17.88, -19.35, -20.84]}, "agreement": "The functionals agree on the sign at 300 °C, where they differ by up to 11.21 eV, or 42% of its mean size."}, "AlI3": "none", "H2": "none"}, "decomposition_in_the_gas": {"method": "Single points in Gaussian bases in our DFT code, on PBE0-D3(BJ) structures, for the single steps that a search with the learned potential OrbMol-v2 found likeliest. Saddles have transition-state theory's rates, and bonds that break without one a ceiling, from rejoining at every collision. The rates are for 10 Pa of the vapour in 100 Pa of N2, and are forward ones alone, so less is lost where the products rejoin. Surfaces, chains and routes of several steps aren't counted, and can be far faster. Against 5 measured rates of silanes' and aluminium alkyls' eliminations at high pressure, the rates were off by a mean factor of 18.1 in ωB97M-V, 19.8 in PBE0-D3(BJ) and 86.0 in r²SCAN-D4. As free-energy barriers, in ωB97M-V, 8 differences between them of over 0.2 eV (0.68 on average) were 29% off, and 100% had the right sign. So ωB97M-V missed our pass mark (tenfold, with differences under 50% off and 85% right in sign). No transition metal's rate was checked, nor the slowing at low pressure. These rates aren't in the simulation.", "[Cu(iPr-amd)]2": {"fastest_at_400_°C": "Cu(iPr-amd) → CuH + CH3CH(CH3)NC(CH3)NC(CH3)CH3", "doubts": ["These are the rates of the route through single Cu(iPr-amd) alone, and neither the vapour's rate nor a ceiling on it: at 300 °C it's mostly oligomers, which may decompose far faster by themselves."], "log10 of the calculated channels' forward rate per second at 200, 300 and 400 °C": {"ωB97M-V": [-9.6, -4.2, -0.9], "PBE0-D3(BJ)": [-11.1, -5.0, -1.5], "r²SCAN-D4": [-12.3, -6.6, -3.1], "ωB97M(2)": [-13.4, -6.9, -2.8]}, "notes_on_the_results": {"doubts": ["The splitting of Cu2(iPr-amd)2 isn't counted as decomposition. In ωB97M-V, under 0.1% of the formula units in 10 Pa are single Cu(iPr-amd) at 100 °C, and under 0.1% at 400 °C. The total lacks their reactions with each other, and the oligomers' own channels."]}}, "AlI3": {"fastest_at_400_°C": "AlI3 → AlI2 + I", "log10 of a ceiling on the calculated channels' forward rate per second at 200, 300 and 400 °C": {"ωB97M-V": [-21.0, -15.3, -11.3], "PBE0-D3(BJ)": [-20.9, -15.2, -11.2], "r²SCAN-D4": [-20.4, -14.8], "ωB97M(2)": [-22.0, -16.1, -12.0], "CCSD(T)": [-21.9, -16.1, -12.0]}, "notes_on_the_results": {"doubts": ["The splitting of Al2I6 isn't counted as decomposition. In ωB97M-V, 14.1% of the formula units in 10 Pa are single AlI3 at 100 °C, and 100% at 400 °C. The total lacks their reactions with each other, and the oligomers' own channels."]}}, "H2": {"fastest_at_400_°C": "H2 → 2 H", "log10 of a ceiling on the calculated channels' forward rate per second at 200, 300 and 400 °C": {"ωB97M-V": [-39.8, -31.6, -25.8], "PBE0-D3(BJ)": [-38.0, -30.1, -24.5], "r²SCAN-D4": [-39.4, -31.3, -25.6], "ωB97M(2)": [-39.8, -31.6, -25.8], "CCSD(T)": [-40.2, -31.9, -26.1]}}}}, "simulated_growth": {"about": "Simulated every 25 °C. Growth is the metal's atoms a nm² in the last cycle, and counts from 0.15. It's unlimited, as in chemical vapour deposition, if it's over 30 or if a dose of the precursor by itself still deposits over a quarter as much after 200 to 1,900 s of it, on the shared steps, which lack any traps or routes that this cycle's add. That deposit may then still be changing, by tenfold or more. What one reactant deposits otherwise is named at about that share, and etching is a net loss of the metal. Such rates assume an endless supply of gas. Self-limited growth needn't be saturated, since the cycle may clear the residues that stop a reactant by itself. A window is where growth is self-limited, the metal's share of the deposit is within 9 at.% of the film's, the precursor doesn't go on depositing with its residues, and no foreign solid is named. One is named only if it's favoured at the end of every dose (in unlimited growth, of the precursor's), among the elements and the incomplete set of compounds, nearly all binary, that were calculated. The face also has to hold over one atom a nm² of each of its foreign elements, even if only in whole ligands, so a solid may be favoured within a window too. Of several, the one that gains most for each of its atoms is named, though another may be more stable. All four functionals put every checked deposition from a halide, a carbonyl or RuO4 too far uphill, by about half of its enthalpy's mean size, so a lack of growth, or etching, may be false even where they agree.", "doubt": "As the precursor lands, a ligand already lets go of much of its hold on the metal, so its binding includes that, and its first barriers aren't those of the whole molecule. Whether a search finds such a form is partly chance, and can make similar precursors' binding differ by over 2 eV. The precursor's carbon has no sink in the model's main runs, so any that stays shuts the face, and limits the growth by assumption. A lack of deposition by the precursor alone, or a window's upper end, is therefore no sign that it's stable. In the other limit, if its carbon can also become graphite with no barrier, which may be too easy, the precursor alone still stops up to 650 °C in rev-vdW-DF2. Other residues, or fragments that don't reach bare C, can still shut the face, so that is no sign of stability either. Up to 400 °C the film is etched as CuI in only some functionals (350 to 400 °C in RPBE), so that may be their error. At 350 °C that gas's vapour pressure is about 1e-5 Pa in rev-vdW-DF2, 1e-9 Pa in r²SCAN+rVV10, 1e-6 Pa in optB88-vdW and 1e2 Pa in RPBE. Near or below the simulated amounts of Cu* and N*, DFT's layers rebuild the face or react, so their saturation is unsure, and a real face may go on reacting.", "rev-vdW-DF2": {"outcomes": {"50 to 125 °C": "no growth of CuAl2, with solid AlN favoured", "150 to 275 °C": "no growth of CuAl2, with solid C favoured", "300 to 350 °C": "no growth of CuAl2, with solid AlN favoured", "375 to 450 °C": "no growth of CuAl2", "475 to 525 °C": "etching", "550 to 650 °C": "etching; a dose converts or removes nearly all of the main solid within reach, so the amounts may depend on that assumed depth"}, "°C": [100, 150, 200, 250, 300, 350, 400], "Cu in a cycle": [0, 0.011, 0, 0, -0.02, 0, 0], "Al in a cycle": [-0.0095, -0.0075, -0.0069, 0, -0.0091, -0.041, -0.0054], "Cu from the precursor alone, with no sink for its carbon": [0, 0, 0, 0, 0.011, 0, 0], "Cu from the precursor alone, if its residues can form solids, and its carbon graphite, with no barrier": [0, 0, 0, 0, 0.011, 0, 0], "still_changing_in_the_last_cycle": "300 to 325 °C", "where_the_film_loses_almost_only_Al,_which_can't_last": "75 to 100 and 350 °C", "earlier_cycles_that_did_grow_where_the_last_doesn't,_if_ten_or_more": {"200 °C": 10}, "C left in broken ligands by its first dose": [13, 13, 12, 12, 12, 9.6, 1.8], "at_400_°C_where_the_cycles_give_no_growth": {"left_on_each_nm2": {"N*": 11, "Cu*": 7.0, "I*": 5.0}, "most_limiting_step": "None was confirmed. Making 2 I* → I2(g) ten times faster both ways raises the growth a few cycles later from -0.0027 to 0.034, the most of 6 tried that pile up no residue, but that gain fades. Over the last 20 of 200 more cycles the mean growth is -0.0015 with that haste, and -0.0027 without. No other step was followed so long."}}, "r²SCAN+rVV10": {"outcomes": {"50 to 175 °C": "no growth of CuAl2, with solid AlN favoured", "200 to 300 °C": "no growth of CuAl2, with solid C favoured", "325 to 625 °C": "no growth of CuAl2, with solid AlN favoured", "650 °C": "etching, with solid AlN favoured"}, "°C": [100, 150, 200, 250, 300, 350, 400], "Cu in a cycle": [0, 0, 0, 0, 0.0077, 0, 0], "Al in a cycle": [0, 0, 0, 0, 0, 0, 0], "Cu from the precursor alone, with no sink for its carbon": [0, 0, 0, 0, 0, 0.021, 0], "Cu from the precursor alone, if its residues can form solids, and its carbon graphite, with no barrier": [0, 0, 0, 0, 0, 0.022, 0], "still_changing_in_the_last_cycle": "325 and 400 °C", "C left in broken ligands by its first dose": [14, 13, 13, 12, 12, 11, 7.9], "at_400_°C_where_the_cycles_give_no_growth": {"left_on_each_nm2": {"N*": 11, "I*": 5.2, "Cu*": 0.9}, "most_limiting_step": "None was confirmed. Making H* + I* → HI* ten times faster both ways raises the growth a few cycles later from 0.0014 to 0.019, the most of 21 tried that pile up no residue, but that gain fades. Over the last 20 of 200 more cycles the mean growth is 1.1e-05 with that haste, and 1.1e-05 without. No other step was followed so long."}}, "optB88-vdW": {"outcomes": {"50 to 125 °C": "no growth of CuAl2, with solid AlN favoured", "150 to 250 °C": "no growth of CuAl2, with solid C favoured", "275 to 300 °C": "no growth of CuAl2, with solid AlN favoured", "325 to 450 °C": "no growth of CuAl2", "475 to 500 °C": "etching", "525 to 650 °C": "etching; a dose converts or removes nearly all of the main solid within reach, so the amounts may depend on that assumed depth"}, "°C": [100, 150, 200, 250, 300, 350, 400], "Cu in a cycle": [0, 0, -0.0092, -0.014, 0, 0, -0.0054], "Al in a cycle": [-0.019, -0.0063, -0.021, -0.036, -0.051, 0, -0.011], "Cu from the precursor alone, with no sink for its carbon": [0, 0, 0, 0, 0.011, 0, 0], "Cu from the precursor alone, if its residues can form solids, and its carbon graphite, with no barrier": [0, 0, 0, 0, 0.011, 0, 0], "still_changing_in_the_last_cycle": "50, 150 to 175, 225 and 275 °C", "where_the_film_loses_almost_only_Al,_which_can't_last": "75 to 125 and 300 °C", "C left in broken ligands by its first dose": [13, 13, 12, 12, 11, 9.1, 1.8], "at_400_°C_where_the_cycles_give_no_growth": {"left_on_each_nm2": {"N*": 11, "Cu*": 9.1, "I*": 5.2, "CuI*": 0.06}}}, "RPBE": {"outcomes": {"50 to 75 °C": "no growth of CuAl2, with solid AlN favoured", "100 to 250 °C": "no growth of CuAl2, with solid C favoured", "275 to 325 °C": "no growth of CuAl2, with solid AlN favoured", "350 °C": "etching, with solid AlN favoured", "375 °C": "etching, with solid AlN favoured; a dose converts or removes nearly all of the main solid within reach, so the amounts may depend on that assumed depth", "400 to 650 °C": "etching; a dose converts or removes nearly all of the main solid within reach, so the amounts may depend on that assumed depth"}, "°C": [100, 150, 200, 250, 300, 350, 400], "Cu in a cycle": [0.0055, 0, -0.011, 0.0073, -0.03, -0.49, -5.0], "Al in a cycle": [0, -0.0075, -0.022, -0.015, -0.049, -0.97, -10], "Cu from the precursor alone, with no sink for its carbon": [0.0096, 0, 0, 0, 0.013, 0, 0], "Cu from the precursor alone, if its residues can form solids, and its carbon graphite, with no barrier": [0.0096, 0, 0, 0, 0.013, 0, 0], "still_changing_in_the_last_cycle": "175 to 275 °C", "C left in broken ligands by its first dose": [12, 11, 10, 10, 9.8, 7.8, 1.6], "at_325_°C_where_the_cycles_give_no_growth": {"left_on_each_nm2": {"Cu*": 11, "N*": 11, "CuI*": 0.81, "I*": 0.72}}}, "rev-vdW-DF2, if every adsorbate crowds every other": {"50 to 175 °C": "no growth of CuAl2, with solid AlN favoured", "200 to 275 °C": "no growth of CuAl2, with solid C favoured", "300 to 650 °C": "no growth of CuAl2, with solid AlN favoured"}, "rev-vdW-DF2, if a metal atom can join or leave the film with one halogen, as at a kink": {"50 to 125 °C": "no growth of CuAl2, with solid AlN favoured", "150 to 275 °C": "no growth of CuAl2, with solid C favoured", "300 to 350 °C": "no growth of CuAl2, with solid AlN favoured", "375 to 450 °C": "no growth of CuAl2", "475 to 525 °C": "etching", "550 to 650 °C": "etching; a dose converts or removes nearly all of the main solid within reach, so the amounts may depend on that assumed depth"}}, "one_simulated_cycle": {"about": "Cycle 100 of rev-vdW-DF2's simulation at 400 °C, on each nm². Only the largest amounts are given.", "doses": [{"dose": "[Cu(iPr-amd)]2", "gases_given_off_less_taken_up": {}, "left_after_its_purge": {"N*": 11, "Cu*": 7.0, "I*": 5.0}, "change_in_solids": {}}, {"dose": "AlI3", "gases_given_off_less_taken_up": {"AlI(g)": 0.98, "AlI3(g)": -0.98, "I2(g)": 0.55, "I(g)": 0.078}, "left_after_its_purge": {"N*": 11, "Cu*": 7.0, "I*": 5.8}, "change_in_solids": {"Cu(s)": 0.035}}, {"dose": "H2", "gases_given_off_less_taken_up": {"HI(g)": 0.77, "H2(g)": -0.38}, "left_after_its_purge": {"N*": 11, "Cu*": 7.0, "I*": 5.0}, "change_in_solids": {"Cu(s)": -0.024}}]}, "simulated_window_up_to_400_°C": {"rev-vdW-DF2": "none", "r²SCAN+rVV10": "none", "optB88-vdW": "none", "RPBE": "none", "agreement": "No functional has one.", "rev-vdW-DF2, if every adsorbate crowds every other": "none", "rev-vdW-DF2, if the steps whose tops weren't found have no barrier": "none", "rev-vdW-DF2, if a metal atom can join or leave the film with one halogen, as at a kink": "none"}}